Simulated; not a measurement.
{"formula": "Rb2Zn2O3", "space_group": "C2/m", "property": "Bader charges", "method": {"name": "r²SCAN, with Bader's analysis of the density", "program": "our DFT code", "known_error": "In our tests on over 100 crystals, our DFT code's and VASP's mean charges of an element differed by 0.01 e in the median, and by about 0.3 e at most, in perchlorates, where our DFT code's match a calculation with all the electrons."}, "notes": ["A Bader charge is not an oxidation state: in a salt it's usually smaller, and in an alloy it also counts how the atoms share the space.", "Our own script averages the atoms' charges, and gives any maximum of the density on a bond between two like atoms of a non-metal or metalloid to those atoms.", "The remaining notes are on the crystal's structure and ground state.", "The gap of an oxide of Zn, Cd, In or tetravalent Sn in r²SCAN is often half the real one."], "caution": "The crystal's structure or ground state is in some doubt; see the notes after the results.", "structure": {"cell": {"a": 11.262, "b": 3.441, "c": 7.134, "beta": 123.92}, "sites": [["Rb", "4i", 0.4325, 0, 0.6532], ["Zn", "4i", 0.1907, 0, 0.0758], ["O", "2a", 0, 0, 0], ["O", "4i", 0.2009, 0, 0.7911]], "relaxed_in": "r²SCAN", "starting_structure": "a calculated one from the Alexandria database"}, "values": {"mean_charges_e": {"Rb": 0.82, "Zn": 1.2, "O": -1.34}, "mean_basin_volumes_Å3": {"Rb": 23.4, "Zn": 11.0, "O": 15.3}}, "ground_state": {"method": "r²SCAN", "program": "our DFT code", "energy_above_hull_meV_per_atom": 12, "magnetic_order": "none"}, "notes_on_the_results": {"notes": ["The remaining notes are on the crystal's structure and ground state.", "Learned potentials relaxed some other structures of this formula and put them higher, and DFT didn't calculate them, so one may still be lower."]}, "run_times": {"this_property": ["Our DFT code, r²SCAN single point with Bader charges (7 atoms, 384 k-points): 19 s on 4 vCPUs (Intel Xeon)."]}}